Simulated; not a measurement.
{"formula": "HfP2S6", "space_group": "Fdd2", "property": "point defect", "of": {"defect": "As on S's site", "site": ["S", "16b", 0.0091, 0.2254, 0.1694]}, "method": {"name": "HSE06 supercell at one k-point, with the atoms held where r²SCAN+rVV10 left them after a search in PBEsol, and corrected for its size", "program": "VASP 6.6.1, with our DFT code for the band gap and the permittivities, and pydefect 0.10.1 for the correction", "known_error": "Only two deep acceptors' levels were checked, which were 0.06 and 0.13 eV deeper than measured."}, "notes": ["Charges from +3 to −1 were calculated, in a supercell of 54 atoms whose images lie 11.4 Å apart. There, at one mean-value k-point, away from Γ, VASP relaxed 18 defect structures with PBEsol, and then, with r²SCAN+rVV10, the best at each charge that the defect held. A relaxation stops, often at its first step in the second functional, once it is predicted to gain under 4 meV more in the first or 8 meV in the second, and that gain is counted. One that runs out of steps may have up to 50 meV left. The size correction (after Kumagai and Oba) uses a static permittivity of 5.4 to 10.0 by axis. Of three sites it is on the one that is lowest at a charge of −1, by 0.10 and 0.15 eV in PBEsol. Its other charges were started only there, and on another site its levels may differ.", "The remaining notes are on the crystal's structure and ground state.", "The gap in r²SCAN+rVV10 is typically 20 to 30% too narrow, by our tests."], "caution": "Some of these results are doubtful; see the notes after them.", "structure": {"cell": {"a": 7.678, "b": 11.352, "c": 21.563}, "sites": [["Hf", "8a", 0, 0, 0], ["P", "16b", 0.1121, 0.0615, 0.1615], ["S", "16b", 0.0137, 0.2226, 0.9858], ["S", "16b", 0.0091, 0.2254, 0.1694], ["S", "16b", 0.012, 0.2726, 0.331]], "relaxed_in": "r²SCAN+rVV10", "starting_structure": "a calculated one from the Materials Project"}, "values": {"host_band_gap_eV": 3.25, "stable_charges": [2, 1, 0, -1], "transition_levels": [{"charges": "+2/+1", "above_valence_band_eV": 0.39, "below_conduction_band_eV": 2.86}, {"charges": "+1/0", "above_valence_band_eV": 0.94, "below_conduction_band_eV": 2.3}, {"charges": "0/-1", "above_valence_band_eV": 1.83, "below_conduction_band_eV": 1.42}]}, "ground_state": {"method": "r²SCAN+rVV10", "program": "our DFT code", "energy_above_hull_meV_per_atom": 0, "magnetic_order": "none"}, "notes_on_the_results": {"notes": ["VASP then ran HSE06 on five of the defect's structures and on the perfect cell, with the atoms held. Those are the states that were stable in r²SCAN or might become so, and the hybrid hasn't tested any other charge. The valence-band top is the perfect cell's highest level, moved by r²SCAN's step from its k-point to the true top, and the gap of 3.2 eV is HSE06's by our DFT code. These values leave out spin–orbit coupling, which hardly changes the ground state's gap.", "As the Fermi level rises through the gap, the defect's charge goes from +2 to +1, then 0, then −1. (+2/+1) lies 0.39 eV above the valence-band top and 2.86 eV below the conduction-band bottom. (+1/0) lies 0.94 eV above the valence-band top and 2.30 eV below the conduction-band bottom. (0/−1) lies 1.83 eV above the valence-band top and 1.42 eV below the conduction-band bottom.", "Counting from the valence-band top, the study from r²SCAN+rVV10's energies, in the same gap, has (+2/+1) at 0.40 eV; (+1/0) at 0.85 eV; (0/−1) at 1.77 eV.", "At a charge of −1, it has 1 P at 2.17 Å and 1 Hf at 2.59 Å, where S had 1 P at 2.03 Å and 1 Hf at 2.55 Å, and lies 0.3 Å off the site. At a charge of 0, with one unpaired electron and 73% of the atoms' spin on one As, it has 1 P at 2.25 Å, where S had 1 P at 2.03 Å, and lies 0.3 Å off the site. At a charge of +1, it has 1 S at 2.34 Å and 1 P at 2.38 Å, where S had 1 P at 2.03 Å, and lies 0.7 Å off the site, and one S atom has moved 0.9 Å towards the defect's site. At a charge of +2, with one unpaired electron and 81% of the atoms' spin on one As, it has 4 S at 2.43 to 2.74 Å, where S had 1 P at 2.03 Å (of which 1 P is now 4.55 Å away), and lies 2.8 Å off the site.", "At a charge of +3 at least one starting structure didn't settle, or rearranged the whole cell, and is left out.", "At a charge of +2 it has moved so far that it is really an interstitial beside a vacancy. Only the nearest neighbours are listed, so longer bonds may be left out.", "HSE06 often makes so wide a gap too narrow, by a few tenths of an eV or, in the widest, by over 2 eV, so levels may lie further from one edge or both than is given, and one just inside the true gap may be missed.", "Another form of this crystal is 4 meV per atom lower, so this one may be unstable to a distortion that this supercell can't hold."]}, "run_times": {"this_property": ["Our DFT code, r²SCAN single point, 2 runs (18 atoms): 12 s (24 k-points) and 31 s (96 k-points) on 4 vCPUs (AMD EPYC).", "Our DFT code, r²SCAN single point with band energies, 2 runs (18 atoms, 24 k-points): 13 s (bands at 31 k-points) and 16 s (bands at 54 k-points) on 16 vCPUs (AMD EPYC).", "Our DFT code, r²SCAN single point with band energies, 2 runs (18 atoms): 20 s (24 k-points, bands at 10 k-points) and 27 s (63 k-points, bands at 4 k-points) on 4 vCPUs (AMD EPYC).", "Our DFT code, HSE06 single point with band energies (18 atoms, 24 k-points, bands at 4 k-points): 3.0 min on 16 vCPUs (AMD EPYC).", "Our DFT code, r²SCAN DFPT Γ-point phonons, permittivity and Born charges with their ground state (18 atoms, 32 k-points, further k-points of its own for the field's response): 75 s on 16 vCPUs (AMD EPYC).", "pydefect, finite-size charge corrections, 23 runs: 2 to 4 s each on 4 vCPUs (AMD EPYC), summing to 71 s.", "Its runs, timed or not, include those on the perfect crystal, and the semilocal search for the defect's structures."]}}